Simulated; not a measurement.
{"formula": "C17H14AuClN2", "space_group": "P-1", "property": "Mössbauer parameters", "of": {"nucleus": "197Au"}, "method": {"name": "r²SCAN+rVV10", "program": "dft", "known_error": "Those of linear gold(I) were 11 to 38% too small, and those of square-planar gold(III) up to 1.9 mm/s off, most of all where the measured one is near zero."}, "notes": ["Spin–orbit coupling is left out, which can move the gradients at and beside Au. In our tests it moved some heavy elements' by next to nothing, and Bi's in Bi₂Se₃ by over half.", "The line was fitted to shifts from −1.47 to +2.45 mm/s, so one outside that range may be further off.", "The remaining notes are on the crystal's structure and ground state.", "In a crystal of molecules, the gap in r²SCAN+rVV10 was typically 35 to 45% narrower than by G₀W₀ in our tests."], "structure": {"cell": {"a": 8.433, "b": 8.923, "c": 10.539, "alpha": 85.17, "beta": 66.95, "gamma": 88.27}, "sites": [["N", "2i", 0.0616, 0.3584, 0.2738], ["N", "2i", 0.2148, 0.247, 0.3749], ["H", "2i", 0.0415, 0.8373, 0.7727], ["H", "2i", 0.1163, 0.2197, 0.6517], ["H", "2i", 0.1392, 0.9964, 0.8822], ["H", "2i", 0.1595, 0.018, 0.3565], ["H", "2i", 0.1744, 0.0372, 0.5914], ["H", "2i", 0.2705, 0.6418, 0.6783], ["H", "2i", 0.2793, 0.2361, 0.9287], ["H", "2i", 0.3085, 0.1333, 0.6523], ["H", "2i", 0.3805, 0.3257, 0.4552], ["H", "2i", 0.427, 0.4597, 0.7717], ["H", "2i", 0.3879, 0.1658, 0.0931], ["H", "2i", 0.43, 0.1444, 0.3935], ["H", "2i", 0.4562, 0.0194, 0.8188], ["H", "2i", 0.4642, 0.6112, 0.0652], ["Au", "2i", 0.237, 0.5797, 0.3773], ["C", "2i", 0.0244, 0.5304, 0.7795], ["C", "2i", 0.0357, 0.3011, 0.917], ["C", "2i", 0.0398, 0.2056, 0.2731], ["C", "2i", 0.0564, 0.5932, 0.1362], ["C", "2i", 0.1274, 0.7886, 0.0082], ["C", "2i", 0.1366, 0.1356, 0.3366], ["C", "2i", 0.1685, 0.385, 0.3386], ["C", "2i", 0.2024, 0.547, 0.7477], ["C", "2i", 0.2075, 0.3162, 0.889], ["C", "2i", 0.2066, 0.9118, 0.922], ["C", "2i", 0.219, 0.6813, 0.0602], ["C", "2i", 0.2237, 0.1473, 0.5963], ["C", "2i", 0.2898, 0.4434, 0.8011], ["C", "2i", 0.3254, 0.2177, 0.4519], ["C", "2i", 0.3859, 0.9243, 0.8867], ["C", "2i", 0.3926, 0.6923, 0.0265], ["C", "2i", 0.4749, 0.8183, 0.9369], ["Cl", "2i", 0.3316, 0.8019, 0.4193]], "relaxed_in": "r²SCAN+rVV10", "starting_structure": "a measured one from the Crystallography Open Database"}, "values": {"sites": {"Au": {"isomer_shift_mm_per_s": null, "quadrupole_splitting_mm_per_s": -6.96, "Vzz_1e21_V_per_m2": -65.6, "asymmetry": 0.04, "Vzz_axis": "towards a neighbouring C"}}}, "ground_state": {"method": "r²SCAN+rVV10", "program": "dft", "energy_above_hull_meV_per_atom": 262, "magnetic_order": "none"}, "notes_on_the_results": {"notes": ["The parameters are for atoms at rest. Velocities are for the γ ray of 77.3 keV. The splitting has the sign of eQVzz, for the ground level's tabulated quadrupole moment Q of +547 mb (Stone, IAEA, INDC(NDS)-0833, 2021).", "At Au the isomer shift comes out as +4.02 mm/s.", "By Löwdin's projections in the DFT code, Au's d orbitals hold 9.58 electrons, and dxy + dx²−y² − (dxz + dyz)/2 − dz² is +0.34, with z along the axis of Vzz. These counts move charge from anions to cations, so they compare only between sites with like neighbours, and to about 0.03 electron. A positive imbalance makes Vzz more positive, but uneven p orbitals, which aren't counted, often outweigh it.", "The isomer shift is against a source in Pt, from the density at the nucleus by a straight line that is fitted to the measured shifts of 12 sites. It misses those by nearly a fifth of their range, so the shift isn't given as a value."]}, "run_times": {"this_property": ["r²SCAN+rVV10 single point with electric field gradients (70 atoms, 72 k-points): 2.6 min on 4 vCPUs (Intel Xeon).", "r²SCAN+rVV10 single point (70 atoms, 72 k-points): 71 s on 16 vCPUs (Intel Xeon).", "Together these used 29 vCPU-minutes."]}}